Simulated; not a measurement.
{"formula": "PbEuI4", "space_group": "C2/m", "property": "Mössbauer parameters", "of": {"nucleus": "151Eu"}, "method": {"name": "r²SCAN+rVV10", "program": "dft", "known_error": "In our tests its isomer shifts missed 26 measured ones by 1.3 mm/s on average, of a range of 14."}, "notes": ["The parameters are for atoms at rest. Velocities are for the γ ray of 21.54 keV. The coupling is eQVzz, for the ground level's tabulated quadrupole moment Q of +903 mb (Stone, IAEA, INDC(NDS)-0833, 2021).", "The isomer shift is against EuF₃, from the density at the nucleus by a straight line that is fitted to the measured shifts of 26 sites. It spreads the shifts of Eu(II) about half as widely again as they are measured. For Eu(III) it has held only in oxides and a fluoride. Beside Cl and Br, r²SCAN left that ion partly divalent, and its shift 4 mm/s too low. We haven't compared this nucleus's calculated couplings with measured ones.", "Spin–orbit coupling is left out, which can move the gradients at and beside Pb, Eu and I. In our tests it moved some heavy elements' by next to nothing, and Bi's in Bi₂Se₃ by over half.", "The gradients are those of the magnetic state, whose order, uneven filling of the orbitals or slight distortion can give a site a gradient or an asymmetry that the structure's symmetry forbids.", "The remaining notes are on the crystal's structure and ground state.", "r²SCAN can make the volume of a compound of divalent Eu 5% too small.", "r²SCAN puts europium's filled 4f states too high, so the real gap may be much wider than r²SCAN's.", "The ground state's two gaps alone don't show whether spin–orbit coupling has inverted the bands.", "With spin–orbit coupling a gap in r²SCAN+rVV10 is usually too narrow, unless the bands are inverted, so it needn't be nearer the real one than the gap without.", "r²SCAN+rVV10 can choose the wrong magnetic order, or give one to a crystal that really has none."], "caution": "The crystal's structure or ground state is in some doubt; see the notes after the results.", "structure": {"cell": {"a": 16.109, "b": 4.602, "c": 8.003, "beta": 119.67}, "sites": [["Pb", "2a", 0, 0, 0], ["Eu", "2d", 0, 0.5, 0.5], ["I", "4i", 0.131, 0, 0.7977], ["I", "4i", 0.368, 0, 0.7011]], "relaxed_in": "r²SCAN+rVV10", "starting_structure": "a calculated one, made by putting other elements into a structure from the Materials Project or the Crystallography Open Database and relaxing it with the learned potential PET-OMat"}, "values": {"sites": {"Eu": {"isomer_shift_mm_per_s": -13.2, "quadrupole_coupling_mm_per_s": 1.35, "Vzz_1e21_V_per_m2": 1.08, "asymmetry": 0.13, "Vzz_axis": "at 65° to its shortest bond (to I)"}}}, "ground_state": {"method": "r²SCAN+rVV10", "program": "dft", "energy_above_hull_meV_per_atom": 4, "magnetic_order": "ferromagnetic", "kind_of_order_is_decided_in_this_method": false}, "notes_on_the_results": {"notes": ["No hyperfine field is given, since in our tests at Eu and Gd its contact part was 3 to 8 times the whole measured field.", "The remaining notes are on the crystal's structure and ground state.", "The magnetic order is undecided, since the lowest states are too close to rank with confidence."]}, "run_times": {"this_property": ["r²SCAN+rVV10 single point with electric field gradients (6 atoms, 200 k-points, spin-polarised): 34 s on 16 vCPUs (Intel Xeon)."]}}